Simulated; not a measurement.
{"formula": "ZrNi4Rh", "space_group": "F-43m", "property": "orbital make-up of the electronic states", "method": {"name": "r²SCAN, with Löwdin's projections of the states", "program": "our DFT code", "known_error": "In our tests on 61 crystals, our DFT code and VASP agreed within 0.05 eV on a centre and 1 point on a share nine times in ten, but another choice of orbitals often changes a share by 10 to 60% of itself, and typically moves a centre by 0.1 eV, or by 0.3 for an early metal's d and 0.7 for a metal's p."}, "notes": ["Our DFT code projects the states on free atoms' orbitals, made orthogonal by Löwdin's method, and our own script averages over energy, so counts and shares are approximate.", "A shell's centre is the mean energy of the middle 80% of its filled states, over all its element's atoms, and its marks are the means around their 10% and 90% points. Its count includes its share of the bonds, so a formally empty shell has one too.", "Energies are from the Fermi level, and states are counted down to −12 eV, or −17 for Zr 4d. A shell may have gaps between its marks, so its centre is a mean and needn't be a level. Weight in a distant band can pull a mark far out, and the centre too.", "Densities of states are of both spins, and are converged to about 5%, except beside narrow peaks and in dips. Those at the Fermi level are averaged over about 0.1 eV, so beside a steep edge they take in its tail.", "The rest of the states lies in shells that aren't named, such as most elements' outer s, or in no orbital, as between the atoms. Most metals' empty p shells aren't projected on, so their neighbours' counts and shares take in part of that weight."], "caution": "The crystal's structure or ground state is in some doubt; see the notes after the results.", "values": {"filled_shells": {"Zr 4d": {"electrons_per_atom": 3.1, "centre_eV": -2.69, "lower_mark_eV": -4.9, "upper_mark_eV": -0.6}, "Ni 3d": {"electrons_per_atom": 8.8, "centre_eV": -2.04, "lower_mark_eV": -3.8, "upper_mark_eV": -0.5}, "Rh 4d": {"electrons_per_atom": 8.4, "centre_eV": -2.36, "lower_mark_eV": -4.3, "upper_mark_eV": -0.5}}, "states_at_the_fermi_level_per_eV_per_atom": 0.89, "mean_states_per_eV_per_atom_in_ranges_from_the_fermi_level": {"−1.5 to 0 eV": 2.0, "−0.3 to 0 eV": 1.22, "0 to 0.3 eV": 0.67, "0 to 1.5 eV": 0.58}, "shares_at_the_fermi_level_percent": {"Ni 3d": 62, "Rh 4d": 18, "Zr 4d": 9, "the rest": 11}, "states_at_the_fermi_level_per_eV_per_atom_of_its_element": {"Zr 4d": 0.47, "Ni 3d": 0.83, "Rh 4d": 0.95}}, "structure": {"cell": {"a": 6.712}, "sites": [["Zr", "4a", 0, 0, 0], ["Ni", "16e", 0.6235, 0.6235, 0.6235], ["Rh", "4c", 0.25, 0.25, 0.25]], "relaxed_in": "r²SCAN", "starting_structure": "a calculated one from the Alexandria database"}, "ground_state": {"method": "r²SCAN", "program": "our DFT code", "energy_above_hull_meV_per_atom": 0, "magnetic_order": "ferromagnetic"}, "notes_on_the_results": {"notes": ["Within 1.5 eV of the Fermi level the density of states, per eV and atom and averaged over about 0.1 eV, is highest (2.64) at −0.90 eV. It stays above half of that from −1.43 to −0.23 eV. Within 1.5 eV of the Fermi level it is lowest (0.40) at +1.10 eV.", "The remaining notes are on the crystal's structure and ground state.", "DFT often gives a metal weak moments that the real one lacks, so this one's may not be real.", "The ground state leaves out spin–orbit coupling, which is strong on Rh, and can change or remove the moments, and with them the order and any gap."]}, "run_times": {"this_property": ["Our DFT code, r²SCAN single point with density of states (6 atoms, 9×9×9 k-mesh, 17×17×17 k-mesh for the density of states, spin-polarised): 65 s on 4 vCPUs (AMD EPYC)."]}}